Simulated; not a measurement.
{"formula": "In6Bi", "space_group": "R-3", "property": "relaxed structure and formation energy", "method": {"name": "r²SCAN", "program": "dft", "known_error": "On alloys and other crystals with few anions or none in our tests, it missed measured formation enthalpies by 0.05 eV per atom and volumes by 1.5% on average. Its competing phases and elements may have used any of our builds. Put on one zero, their energies agreed within 0.13 meV per atom in nine of ten, but about one magnetic run in fifty ended in another state."}, "notes": ["A learned potential took the relaxation's first steps, and DFT finished it. No distortion of lower symmetry was looked for, except any that an order of spins or orbitals brings, so the crystal may be unstable against one.", "The hull is built from a list of measured and predicted phases of these elements, in the same method. Most of those were relaxed by a learned potential and then loosely by DFT, which in a few left the potential's cell as it was.", "Without spin–orbit coupling, which lowers free atoms of Tl, Pb, Bi and Po, the cohesive energy is too high.", "The states at the Fermi level are averaged over about 0.1 eV."], "caution": "Some of these results are doubtful; see the notes after them.", "structure": {"cell": {"a": 14.603, "c": 3.164}, "sites": [["In", "18f", 0.0564, 0.2489, 1.0423], ["Bi", "3a", 0, 0, 0]], "relaxed_in": "r²SCAN", "before_relaxation": {"source": "a calculated one from the Alexandria database", "space_group": "R-3", "cell": {"a": 14.376, "c": 3.328}, "sites": [["In", "18f", 0.0462, 0.2393, 0.6975], ["Bi", "3a", 0, 0, 0]]}}, "values": {"formation_energy_eV_per_atom": 0.013, "energy_above_hull_meV_per_atom": 52, "cohesive_energy_eV_per_atom": 2.37, "band_gap_eV": 0.0, "states_at_fermi_level_per_eV_per_atom": 0.46, "unenhanced_sommerfeld_coefficient_mJ_per_K2_per_mol_of_atoms": 1.09, "density_g_per_cm3": 7.66, "volume_Å3_per_atom": 27.82, "magnetic_order": "none", "formation_energy_with_spin_orbit_eV_per_atom": 0.013, "band_gap_with_spin_orbit_eV": 0.0, "states_at_fermi_level_with_spin_orbit_per_eV_per_atom": 0.49, "dimensions_of_bonding": 3, "is_polar": false, "nearest_neighbours_Å": {"Bi–Bi": 3.16, "In–In": 3.16}, "neighbours": {"In": "8 In at 3.16 to 3.45 Å and 1 Bi at 3.30 Å", "Bi": "2 Bi at 3.16 Å and 6 In at 3.30 Å"}, "lowest_mixture_of_other_formulas": [{"formula": "In", "space_group": "Cmce", "share_of_atoms": 0.714, "formation_energy_eV_per_atom": -0.019, "lies_below_the_elements_reference": true, "structure_is_by_analogy": true}, {"formula": "InBi", "space_group": "F-43m", "share_of_atoms": 0.286, "formation_energy_eV_per_atom": -0.087, "structure_is_from": "the Materials Project"}], "energy_above_that_mixture_meV_per_atom": 52}, "notes_on_the_results": {"notes": ["The values with spin–orbit coupling rest on a further run, with no atom moved. All the others leave it out. The coupling's change in the states at the Fermi level is only rough, above all near a band's edge, since its tetrahedra aren't corrected for the bands' curvature.", "The crystal's relaxation moved far from the starting structure.", "The formation energy is relative to tetragonal In and rhombohedral Bi.", "The InBi in the mixture lies 63 meV per atom below a measured form, which is in space group P4/nmm (COD 9008957).", "Another structure of this formula, one from Alexandria in space group R-3 too but with its atoms arranged differently, lies 40 meV per atom above the crystal.", "No moments survive from a start with parallel spins."]}, "run_times": {"relaxation_and_ground_state": ["The learned potential PET-MAD, first guess at the structure, which DFT may not use (7 atoms): 11 s on 4 vCPUs (AMD EPYC).", "r²SCAN single point, 3 runs (7 atoms): from 7 s (224 k-points, light settings) to 13 s (224 k-points, spin-polarised, light settings) on 4 vCPUs (AMD EPYC), summing to 32 s.", "r²SCAN relaxation, 3 runs (7 atoms): from 7 s (224 k-points, 3 steps) to 33 s (540 k-points, 15 steps) on 16 vCPUs (AMD EPYC), summing to 50 s.", "r²SCAN single point with band energies (7 atoms, 270 k-points, bands at 242 k-points): 14 s on 16 vCPUs (AMD EPYC).", "r²SCAN single point with density of states (7 atoms, 108 k-points, 864-point k-mesh for the density of states): 10 s on 16 vCPUs (AMD EPYC).", "r²SCAN+SOC single point with density of states (7 atoms, 108 k-points, 864-point k-mesh for the density of states): 22 s on 16 vCPUs (AMD EPYC).", "Together these used 28 vCPU-minutes."]}}